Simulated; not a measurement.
{"formula": "ErPdP", "space_group": "Pnma", "property": "band gap", "method": {"name": "HSE06, without phonons or spin–orbit coupling", "program": "our DFT code", "known_error": "In our tests HSE06 closed several narrow gaps, of up to 0.3 eV, and an optical one of 0.75 eV. A zero can also be false where the real crystal has a lower symmetry."}, "notes": ["The remaining notes are on the crystal's structure and ground state.", "Er is calculated as trivalent, with its 4f electrons held in the core, so their moment and levels are left out. Its PAW file is pslibrary's, regenerated with an added f projector that was set by agreement with VASP."], "caution": "The crystal's structure or ground state is in some doubt; see the notes after the results.", "values": {"band_gap_eV": 0.0}, "structure": {"cell": {"a": 6.867, "b": 3.965, "c": 7.685}, "sites": [["Er", "4c", 0.032, 0.25, 0.1887], ["Pd", "4c", 0.1484, 0.25, 0.5616], ["P", "4c", 0.2475, 0.25, 0.8773]], "relaxed_in": "r²SCAN", "starting_structure": "a calculated one from the Materials Project"}, "ground_state": {"method": "r²SCAN", "program": "our DFT code", "energy_above_hull_meV_per_atom": 0, "band_gap_eV": 0.0, "magnetic_order_without_4f_moments": "none"}, "notes_on_the_results": {"notes": ["The valence and conduction bands overlap, by at least 0.07 eV.", "The remaining notes are on the crystal's structure and ground state.", "Learned potentials relaxed some other structures of this formula and put them higher, and DFT didn't calculate them, so one may still be lower.", "The ground state's bands, in r²SCAN, touch or overlap only slightly, and that functional can close a real gap."]}, "run_times": {"this_property": ["Our DFT code, HSE06 single point with band energies (12 atoms, 72 k-points, bands at 8 k-points): 3.5 min on 16 vCPUs (AMD EPYC)."]}}